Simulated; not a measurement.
{"formula": "ZnTe", "space_group": "F-43m", "property": "doping limits", "method": {"name": "r²SCAN+rVV10 supercells of the charged native defects, at one k-point, corrected for their size, and set against HSE06's band edges, with the energies of some that come near setting a limit from a larger supercell of 128 atoms", "program": "VASP 6.6.1, with our DFT code for the band edges and the permittivity, and pydefect 0.10.1 for the correction", "known_error": "Where two crystals' limits differed by 0.75 eV or more, the one with the lower value had reached the higher measured carrier density in 26 of 26 p-type pairs, mostly against three oxides, and 36 of 47 n-type ones, and in wide gaps the limits can be too hopeful by 0.7 eV or more."}, "notes": ["A limit is the Fermi level at which the first of these native defects costs nothing, and says nothing of whether a dopant dissolves or is shallow.", "The remaining notes are on the crystal's structure and ground state.", "The gap in r²SCAN+rVV10 is typically 20 to 30% too narrow, by our tests.", "With spin–orbit coupling a gap in r²SCAN+rVV10 is usually too narrow, so it needn't be nearer the real one than the gap without."], "structure": {"cell": {"a": 6.082}, "sites": [["Zn", "4a", 0, 0, 0], ["Te", "4c", 0.25, 0.25, 0.25]], "relaxed_in": "r²SCAN+rVV10", "starting_structure": "a measured one from the Crystallography Open Database"}, "values": {"host_band_gap_eV": 2.32, "p_type_limit_above_valence_band_eV": -0.62, "n_type_limit_below_conduction_band_eV": 0.52, "growth_for_these_limits": "the best for each doping"}, "ground_state": {"method": "r²SCAN+rVV10", "program": "our DFT code", "energy_above_hull_meV_per_atom": 0, "magnetic_order": "none"}, "notes_on_the_results": {"notes": ["The limits are from vacancies of Zn and Te; interstitial Zn and Te; the antisites Te on Zn and Zn on Te. Net charges are in brackets, with any spin. With its electrons paired, each is taken at its usual charges, or, if it has none, at growing charges of both signs, up to one that is too great for it, and beyond 4 only as far as its ions' full charges lead. Unpaired electrons are tried where one of those states has a level for them. A listed state needn't be the defect's stable one anywhere in the gap, and at a high charge may include carriers that the host traps beside it. The supercell has 54 atoms, and its images lie 12.9 Å apart. There, at one mean-value k-point, away from Γ, VASP relaxed 32 defect structures with PBEsol, and then, with r²SCAN+rVV10, each defect's best at each charge that it held. A relaxation stops, often at its first step in the second functional, once it is predicted to gain under 4 meV more in the first or 8 meV in the second, and that gain is counted. One that runs out of steps may have up to 50 meV left. The size correction (after Kumagai and Oba) uses a static permittivity of 10.3.", "Aligned by the mean electrostatic potential, HSE06's valence-band top lies 0.26 eV below r²SCAN+rVV10's, and its conduction-band bottom 0.22 eV above r²SCAN+rVV10's, whose gap is 1.84 eV with the supercell's settings. These values leave out spin–orbit coupling, which narrows the ground state's gap by 0.28 eV. The chemical potentials are bounded by the crystal's competing phases, calculated in our DFT code with r²SCAN+rVV10 at 0 K. Any lower form of its own formula is ignored.", "With r²SCAN+rVV10, VASP also relaxed the defects that come within 0.2 eV of setting a limit in a larger supercell, of 128 atoms whose images lie 17.2 Å apart, and corrected them likewise. That changed their energies by −0.04 eV for interstitial Zn (2+), +0.08 eV for Te on Zn (2+) and 0.00 eV for the Zn vacancy (2−). The results include those changes, while the structures and the other defects' energies are the first cell's. The first cell alone gave a p-type limit of −0.61 eV and an n-type limit of 0.52 eV. In our tests, doubling the cell once more moved such defects' pinning levels by 0.03 eV on average, either way, and by 0.16 at most.", "p-type limit: −0.62 eV, counted from the valence-band top into the gap, and so inside the band. Only with the Fermi level there would interstitial Zn (2+) and Te on Zn (2+) cost nothing. This is in the growth that favours p-type doping most, with chemical potentials, counted from the elements at 0 K, of −1.04 eV for Zn and −0.03 eV for Te.", "In that growth, with the Fermi level at the valence-band top, the formation energies, in the order in which the donors would pin it, are 1.23 eV for interstitial Zn (2+), 1.23 eV for Te on Zn (2+), 1.85 eV for the Te vacancy (2+), 1.26 eV for Te on Zn (+, spin 1/2), 3.29 eV for Zn on Te (2+), 2.39 eV for interstitial Zn (+, spin 1/2), 3.07 eV for the Te vacancy (+, spin 1/2) and 4.17 eV for Zn on Te (+, spin 1/2). Interstitial Zn (2+) has 4 Te at 2.68 Å and 6 Zn at 3.11 to 3.16 Å.", "n-type limit: 0.52 eV, counted from the conduction-band bottom into the gap. With the Fermi level there, the Zn vacancy (2−) costs nothing. This is in the growth that favours n-type doping most, with chemical potentials, counted from the elements at 0 K, of 0.00 eV for Zn and −1.07 eV for Te, in equilibrium with elemental Zn.", "In that growth, with the Fermi level at the conduction-band bottom, the formation energies, in the order in which the acceptors would pin it, are −1.04 eV for the Zn vacancy (2−), 0.87 eV for the Te vacancy (3−, spin 1/2), 1.70 eV for Zn on Te (4−), 0.88 eV for the Te vacancy (2−), 1.56 eV for Zn on Te (3−, spin 1/2), 1.15 eV for Zn on Te (2−), 1.66 eV for Zn on Te (−, spin 1/2), 2.02 eV for the Te vacancy (−, spin 1/2), 4.70 eV for interstitial Te (2−) and 4.54 eV for interstitial Te (−, spin 1/2). Where a defect costs more at a greater charge, by these energies it never takes that charge with the Fermi level in the gap. Around the Zn vacancy (2−), its 4 nearest Te (at first 2.63 Å away) move about 0.15 Å inwards.", "Te on Zn (4+), Te on Zn (3+), Zn on Te (4+), Zn on Te (3+) and the Zn vacancy (−) are left out, since each doesn't hold that charge here, and takes electrons from the valence band or from distant atoms. Whether a defect holds a charge was tested only in PBEsol or r²SCAN, so a state that is left out might be held with the Fermi level between r²SCAN's band edge and HSE06's. The p-type limit lies beyond r²SCAN's own band edge, so such a state could pin the Fermi level sooner."]}, "run_times": {"this_property": ["Our DFT code, r²SCAN single point, 2 runs (2 atoms): 4 s (6×6×6 k-mesh) and 5 s (9×9×9 k-mesh) on 4 vCPUs (AMD EPYC).", "Our DFT code, r²SCAN single point with band energies, 3 runs (2 atoms): from 3 s (6×6×6 k-mesh, bands at 9 k-points) to 4 s (6×6×6 k-mesh, bands at 45 k-points) on 4 vCPUs (AMD EPYC), summing to 10 s.", "Our DFT code, HSE06 single point with band energies (2 atoms, 6×6×6 k-mesh, bands at 3 k-points): 14 s on 16 vCPUs (AMD EPYC).", "Our DFT code, r²SCAN DFPT Γ-point phonons, permittivity and Born charges with their ground state (2 atoms, 7×7×7 k-mesh, 7×7×7 k-mesh for the density and further k-points of its own for the field's response): 13 s on 4 vCPUs (AMD EPYC).", "pydefect, finite-size charge corrections, 53 runs: 2 to 3 s each on 4 vCPUs, summing to 2.2 min.", "Its runs, timed or not, include those on the perfect crystal, and any on an element, but not those behind its hull of competing phases."]}}